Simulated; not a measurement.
{"material": "amorphous Si₄₀Ge₂₈W₂₄Ti₈ oxide", "nominal_atomic_percent": {"Ge": 8.64, "O": 69.14, "Si": 12.35, "Ti": 2.47, "W": 7.41}, "how_its_cells_were_made": "The learned potential PET-MAD-S 1.6 cooled 6 melts of about 101 atoms (starting temperature 3700 to 4200 K) at 81 to 92 K/ps, with its pressure corrected to DFT's, to 45% of their starting temperature, and then to 300 K in a few ps. VASP, in r²SCAN+rVV10 without spin, then relaxed each glass's atoms and volume at 0 K. Springs kept the hot anions from pairing. So fast a quench leaves more disorder than a real glass has, and the composition may really crystallise or unmix.", "cell": "Number 3 of 6. One cell's values scatter about the glass's.", "atoms_in_the_cell": {"Ge": 9, "O": 69, "Si": 12, "Ti": 3, "W": 7}, "structure": {"method": "A learned potential's quench, last relaxed in r²SCAN+rVV10 by our DFT code.", "cubic_cell_side_angstrom": 11.522, "positions_angstrom": {"Ge": [[5.82, 8.32, 2.86], [4.54, 0.82, 5.13], [6.39, 3.35, 5.92], [1.12, 10.61, 8.78], [5.31, 11.11, 2.56], [0.86, 8.08, 6.89], [0.43, 0.9, 11.1], [4.14, 8.01, 0.06], [5.45, 10.79, 10.96]], "O": [[7.97, 3.84, 6.52], [10.38, 5.13, 10.93], [2.71, 3.17, 2.18], [11.16, 11.28, 5.13], [1.54, 9.01, 8.21], [4.83, 4.32, 9.73], [11.29, 11.04, 7.78], [2.07, 7.02, 6.17], [5.01, 3.36, 0.88], [1.44, 2.13, 7.36], [9.5, 6.26, 2.07], [10.49, 1.07, 0.49], [0.19, 3.45, 1.22], [4.16, 0.65, 3.46], [7.54, 3.38, 9.12], [11.26, 8.74, 5.76], [8.71, 8.48, 1.02], [6.79, 1.56, 7.39], [5.02, 0.13, 0.9], [0.55, 6.04, 1.24], [3.03, 4.85, 7.88], [3.21, 0.59, 6.22], [9.46, 5.36, 8.39], [6.24, 4.69, 4.69], [4.74, 6.87, 10.41], [4.95, 2.51, 5.37], [1.61, 1.23, 0.83], [2.47, 7.67, 0.37], [6.83, 0.29, 3.11], [10.37, 4.2, 3.37], [2.93, 5.06, 0.37], [4.98, 7.27, 4.27], [6.91, 2.93, 2.62], [0.55, 2.15, 9.89], [2.54, 0.13, 8.68], [7.66, 6.51, 6.67], [1.19, 9.41, 3.55], [7.38, 7.52, 3.14], [6.57, 5.16, 0.04], [6.97, 9.86, 10.85], [7.11, 2.07, 11.3], [1.2, 6.1, 10.2], [5.62, 4.29, 7.29], [4.19, 9.58, 10.81], [0.78, 2.08, 3.35], [0.25, 6.57, 7.63], [4.29, 5.12, 2.59], [10.43, 2.05, 7.8], [6.56, 9.68, 1.82], [0.38, 4.3, 8.3], [5.02, 7.54, 1.49], [8.53, 11.13, 0.97], [10.45, 7.58, 9.68], [8.64, 11.43, 6.4], [7.51, 1.87, 4.97], [3.94, 2.37, 8.15], [9.13, 1.46, 2.75], [0.78, 4.29, 5.47], [0.62, 10.81, 10.45], [8.58, 0.74, 9.38], [6.78, 6.01, 9.13], [3.39, 5.06, 5.32], [9.84, 8.51, 3.47], [10.26, 2.17, 5.33], [4.84, 9.66, 3.47], [5.93, 11.36, 5.69], [10.64, 10.85, 2.57], [8.7, 3.91, 0.98], [5.66, 0.51, 9.73]], "Si": [[7.77, 9.75, 0.73], [7.62, 1.64, 3.31], [9.74, 0.33, 1.71], [1.78, 6.22, 0.2], [4.31, 3.95, 8.25], [1.31, 2.48, 1.81], [7.25, 0.63, 6.12], [5.69, 5.6, 10.25], [0.26, 2.69, 8.38], [8.86, 7.67, 2.45], [2.82, 1.31, 7.61], [3.73, 4.12, 1.4]], "Ti": [[10.56, 4.97, 1.28], [1.63, 5.34, 6.85], [10.36, 0.57, 6.65]], "W": [[7.0, 3.5, 0.82], [4.69, 5.53, 4.29], [11.32, 3.2, 4.41], [11.15, 9.75, 4.09], [7.16, 1.65, 9.3], [7.79, 5.23, 7.77], [11.0, 5.99, 9.44]]}}, "density": {"method": "The volume that VASP's r²SCAN+rVV10 gave after the learned potential's quench.", "known_error": "It was 4% from the measured density (root mean square) in 45 oxide glasses and dense films.", "g_per_cm3": 3.83}, "thermal_conductivity": {"method": "Calculated by the harmonic theory of Allen and Feldman, in r²SCAN+rVV10 without spin, by our plane-wave PAW DFT code. That relaxed the cell's atoms again at its volume, to 0.003 eV/Å, and found its force constants by perturbation theory, at 500 eV and Γ. They were interpolated to 4×4×4 wavevectors, with the long-ranged forces of the Born charges. A mode's diffusivity sums its couplings to the others by the heat flux, and we gave that sum's delta function a Gaussian's standard deviation of 1.2 meV, which is four spacings of the lower half of the modes. The modes have Bose–Einstein statistics, and the structure is frozen at every temperature. Anharmonicity, the long free paths of sound waves, any electrons' heat and a film's interfaces are left out.", "known_error": "It usually reads low, and it failed its check on films. For about 55 bulk oxide glasses at room temperature, it gave a median 0.8 of the measured value, and 0.65 to 1.1 for eight in ten. About a quarter of those were measured as diffusivities, which we multiplied by our own heat capacities. For 19 oxide and nitride films the median was 0.8 too, but that range was 0.5 to 1.6, and it predicted the changes between one laboratory's films no better than assuming none. In–Zn and In–Ga–Zn oxides read 0.45 to 0.75, and no oxide of Hf or Zr could be checked. Other temperatures are nearly unchecked, and the cold values can be much lower still, as Si₃N₄'s was at 100 K.", "at_300_k_w_per_m_k": 0.561, "along_x_y_and_z_at_300_k_w_per_m_k": [0.558, 0.545, 0.579], "by_temperature_w_per_m_k": {"100 K": 0.321, "150 K": 0.419, "200 K": 0.483, "250 K": 0.527, "300 K": 0.561, "400 K": 0.607, "500 K": 0.637, "600 K": 0.656}}, "dielectric_response": {"method": "Perturbation theory in r²SCAN+rVV10 by our DFT code, on a shifted 2×2×2 mesh, with the ions' part from the harmonic modes at Γ. One soft mode can dominate that part in a cell.", "known_error": "These weren't themselves checked against measurements. In 356 oxide cells both constants were a median 2% above those of a method in VASP, whose static constant erred by about 25% against measured oxides. That one was 1.6 to 1.8 times too high for five of nine films with much La or Zr, and only 0.4 to 0.6 of the four highest measured constants, those of Nb₂O₅, SrTa₂O₆, LaLuO₃ and a bismuth borate.", "electronic_dielectric_constant": 2.85, "static_dielectric_constant": 7.16, "mean_born_charges_e": {"Ge": 3.55, "O": -1.78, "Si": 3.51, "Ti": 4.82, "W": 4.87}}, "run_times": ["r²SCAN+rVV10 relaxation, perturbation theory with a field and Allen–Feldman sums in our DFT code (100 atoms): 621 s on 16 vCPUs (AMD EPYC)."]}